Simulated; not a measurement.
{"formula": "Pt2CuGa3", "space_group": "R-3c", "property": "orbital make-up of the electronic states", "method": {"name": "r²SCAN, with Löwdin's projections of the states", "program": "our DFT code", "known_error": "In our tests on 61 crystals, our DFT code and VASP agreed within 0.05 eV on a centre and 1 point on a share nine times in ten, but another choice of orbitals often changes a share by 10 to 60% of itself, and typically moves a centre by 0.1 eV, or by 0.3 for an early metal's d and 0.7 for a metal's p."}, "notes": ["Our DFT code projects the states on free atoms' orbitals, made orthogonal by Löwdin's method, and our own script averages over energy, so counts and shares are approximate.", "A shell's centre is the mean energy of the middle 80% of its filled states, over all its element's atoms, and its marks are the means around their 10% and 90% points. Its count includes its share of the bonds, so a formally empty shell has one too.", "Energies are from the Fermi level, and states are counted down to −12 eV, or −17 for Ga 4s and Ga 4p. A shell may have gaps between its marks, so its centre is a mean and needn't be a level. Weight in a distant band can pull a mark far out, and the centre too.", "Densities of states are of both spins, and are converged to about 5%, except beside narrow peaks and in dips. Those at the Fermi level are averaged over about 0.1 eV, so beside a steep edge they take in its tail.", "The rest of the states lies in shells that aren't named, such as most elements' outer s, or in no orbital, as between the atoms. Most metals' empty p shells aren't projected on, so their neighbours' counts and shares take in part of that weight.", "These states are calculated without spin–orbit coupling, which would split Pt 5d."], "structure": {"cell": {"a": 6.62, "c": 15.686}, "sites": [["Pt", "12c", 0, 0, 0.1611], ["Cu", "6b", 0, 0, 0], ["Ga", "18e", 0.3269, 0, 0.25]], "relaxed_in": "r²SCAN", "starting_structure": "a calculated one from the Alexandria database"}, "values": {"filled_shells": {"Pt 5d": {"electrons_per_atom": 9.0, "centre_eV": -3.85, "lower_mark_eV": -5.9, "upper_mark_eV": -2.3}, "Cu 3d": {"electrons_per_atom": 9.7, "centre_eV": -3.43, "lower_mark_eV": -4.8, "upper_mark_eV": -2.5}, "Ga 4s": {"electrons_per_atom": 1.3, "centre_eV": -6.45, "lower_mark_eV": -9.2, "upper_mark_eV": -1.5}, "Ga 4p": {"electrons_per_atom": 2.0, "centre_eV": -3.87, "lower_mark_eV": -8.0, "upper_mark_eV": -0.6}}, "states_at_the_fermi_level_per_eV_per_atom": 0.3, "mean_states_per_eV_per_atom_in_ranges_from_the_fermi_level": {"−1.5 to 0 eV": 0.3, "−0.3 to 0 eV": 0.33, "0 to 0.3 eV": 0.3, "0 to 1.5 eV": 0.35}, "shares_at_the_fermi_level_percent": {"Ga 4p": 60, "Pt 5d": 18, "Ga 4s": 11, "Cu 3d": 4, "the rest": 8}, "states_at_the_fermi_level_per_eV_per_atom_of_its_element": {"Pt 5d": 0.16, "Cu 3d": 0.073, "Ga 4s": 0.065, "Ga 4p": 0.36}}, "ground_state": {"method": "r²SCAN", "program": "our DFT code", "energy_above_hull_meV_per_atom": 62, "magnetic_order": "none"}, "notes_on_the_results": {"notes": ["Within 1.5 eV of the Fermi level the density of states, per eV and atom and averaged over about 0.1 eV, is highest (0.43) at +0.55 eV. Within 1.5 eV of the Fermi level it is lowest (0.27) at −1.25 eV."]}, "run_times": {"this_property": ["Our DFT code, r²SCAN single point with density of states (12 atoms, 7×7×7 k-mesh, 12×12×12 k-mesh for the density of states): 35 s on 16 vCPUs (Intel Xeon)."]}}